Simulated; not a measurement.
{"material": "amorphous Si₀.₇Ba₀.₃O₁.₀₃N₀.₄₄ on monolayer MoSe₂", "family": "amorphous insulators on monolayer channels", "design": {"channel": "MoSe2", "host": "Si", "guest": "Ba", "share": 0.3, "nitrogen": 0.3}, "what": "one cell of amorphous Si₀.₇Ba₀.₃O₁.₀₃N₀.₄₄", "formula": "Ba14N20O48Si32", "method": "Quenched from the melt with the learned potential PET-MAD, which also gave the vibrations, and relaxed with its cell in r²SCAN (our DFT code). The gap with vibrations is from one snapshot, so its difference from the gap at rest is noisy. A gap is at Γ. It passes over one filled level for every 20 anions, and up to as many empty ones that are spread over fewer than ten atoms. The optical permittivity is from r²SCAN in VASP.", "check_against_measurements": {"summary": "This method failed its check, against 20 barriers for holes by photoemission on MoS₂ and WS₂ of one or more layers. A change of insulator was 1.31 eV off (root mean square), where 0.5 was allowed and predicting no change gives 1.28. The values were 1.0 eV off, and the worst, one each of TiO₂ and ZnO, 2.5 eV. Three changes of channel on silica were 0.95 eV off, against 0.57. Six conduction edges by internal photoemission were from 0.4 eV too low to 1.4 eV too high. These figures are from before hydrogen was tethered to the anions in the melt. The channel's gap, which the barrier for electrons subtracts, is unchecked, as are the density, the permittivity and the bonds.", "properties": {}}, "caveats": ["By our own rule, a cell is partly crystallised if its cations' strongest Bragg peak is over half a perfect crystal's. Glassy ones have 0.15 to 0.4 of it, and some lie between.", "The hybrid's gaps of these glasses can miss those of real films by about 2 eV either way. Silica's is 9.9 eV against a measured 8.9 (Afanas'ev and Stesmans, 2000)."], "quench_ps": 13.8, "partly_crystallised": false, "density_g_cm3": 3.694, "optical_permittivity_zz": 3.009, "gap_ev": {"r2scan": 3.425, "hse06": 4.275, "dielectric_dependent_pbe0": 5.688, "dielectric_dependent_pbe0_with_vibrations": 5.61}, "cations": {"Ba": {"anions_around": 6.0, "median_bond_angstrom": 2.787}, "Si": {"anions_around": 4.031, "median_bond_angstrom": 1.671}}, "largest_force_left_ev_angstrom": 0.054, "structure_from_learned_potential": {"lattice_angstrom": [[12.164, 0.0, 0.0], [0.0, 12.164, 0.0], [0.0, 0.0, 12.164]], "sites_fractional": [["O", 0.0823, 0.6319, 0.9537], ["O", 0.6339, 0.2564, 0.3678], ["Si", 0.0638, 0.272, 0.5617], ["Si", 0.8334, 0.8262, 0.8338], ["Ba", 0.5081, 0.8421, 0.8983], ["O", 0.9404, 0.3203, 0.5881], ["O", 0.5289, 0.4037, 0.154], ["Si", 0.4414, 0.6316, 0.0652], ["Si", 0.1654, 0.436, 0.3958], ["O", 0.138, 0.3777, 0.5237], ["Ba", 0.8204, 0.0848, 0.3867], ["N", 0.7045, 0.0282, 0.0879], ["O", 0.9345, 0.5646, 0.809], ["Ba", 0.7562, 0.4187, 0.412], ["Si", 0.5492, 0.175, 0.3096], ["Ba", 0.5638, 0.4107, 0.6883], ["Si", 0.8158, 0.5841, 0.7398], ["N", 0.5558, 0.8103, 0.2931], ["Si", 0.5008, 0.7006, 0.6652], ["O", 0.3901, 0.6408, 0.9426], ["O", 0.3351, 0.4999, 0.7882], ["O", 0.7878, 0.7113, 0.7698], ["Si", 0.4037, 0.4147, 0.1051], ["Si", 0.7889, 0.034, 0.7385], ["O", 0.7373, 0.4983, 0.8069], ["N", 0.7381, 0.8637, 0.9282], ["O", 0.8808, 0.3501, 0.1758], ["Ba", 0.4129, 0.5964, 0.386], ["N", 0.602, 0.04, 0.3075], ["Si", 0.3953, 0.6164, 0.8124], ["O", 0.7806, 0.0777, 0.8688], ["N", 0.0604, 0.3611, 0.32], ["Si", 0.3407, 0.9615, 0.5749], ["O", 0.5256, 0.615, 0.7778], ["O", 0.1674, 0.7764, 0.8115], ["Si", 0.3091, 0.2878, 0.2817], ["Si", 0.838, 0.2708, 0.6618], ["N", 0.5753, 0.8132, 0.6755], ["O", 0.8355, 0.3925, 0.9814], ["O", 0.4251, 0.4192, 0.9715], ["N", 0.4702, 0.9621, 0.1304], ["O", 0.8589, 0.3172, 0.7862], ["O", 0.9869, 0.7201, 0.4578], ["Ba", 0.1187, 0.4958, 0.7206], ["Si", 0.1224, 0.6843, 0.4775], ["N", 0.2939, 0.4049, 0.3511], ["O", 0.9811, 0.1485, 0.2608], ["O", 0.1463, 0.8319, 0.0223], ["N", 0.3638, 0.7191, 0.7249], ["Si", 0.0173, 0.3733, 0.1852], ["Si", 0.612, 0.5094, 0.1802], ["Si", 0.0706, 0.2159, 0.3298], ["Si", 0.7698, 0.3804, 0.8654], ["N", 0.3168, 0.3126, 0.1369], ["Si", 0.6999, 0.996, 0.9508], ["O", 0.4325, 0.7564, 0.101], ["O", 0.8642, 0.595, 0.019], ["N", 0.1565, 0.8053, 0.3959], ["O", 0.0431, 0.1841, 0.4615], ["Ba", 0.0457, 0.9926, 0.6172], ["Ba", 0.5206, 0.2076, 0.9679], ["O", 0.9818, 0.8047, 0.2492], ["Ba", 0.8975, 0.1744, 0.0561], ["O", 0.8513, 0.1343, 0.6671], ["O", 0.3618, 0.8687, 0.4767], ["N", 0.2074, 0.1896, 0.3145], ["O", 0.5539, 0.1749, 0.1711], ["N", 0.1529, 0.573, 0.402], ["N", 0.2492, 0.9161, 0.6651], ["O", 0.7283, 0.3101, 0.6035], ["O", 0.458, 0.001, 0.6279], ["O", 0.6566, 0.3177, 0.8697], ["Si", 0.0138, 0.8286, 0.3746], ["Si", 0.2785, 0.8636, 0.3712], ["Si", 0.2036, 0.2821, 0.0323], ["Si", 0.3393, 0.3878, 0.8695], ["N", 0.9512, 0.7735, 0.9007], ["O", 0.7426, 0.499, 0.1566], ["Ba", 0.7871, 0.8014, 0.1476], ["Si", 0.949, 0.6342, 0.9254], ["O", 0.3656, 0.5447, 0.1351], ["Ba", 0.7882, 0.7739, 0.5452], ["O", 0.1109, 0.2096, 0.666], ["Ba", 0.1343, 0.6654, 0.1837], ["O", 0.296, 0.0773, 0.5135], ["O", 0.967, 0.9352, 0.436], ["O", 0.2327, 0.1551, 0.9931], ["Ba", 0.2367, 0.9959, 0.1147], ["Si", 0.8583, 0.4704, 0.0926], ["O", 0.6683, 0.0218, 0.6785], ["Si", 0.0943, 0.7696, 0.921], ["O", 0.2748, 0.99, 0.3267], ["N", 0.8637, 0.9178, 0.7306], ["Si", 0.4595, 0.844, 0.2031], ["O", 0.5782, 0.0248, 0.9021], ["O", 0.4057, 0.2992, 0.7951], ["O", 0.7563, 0.8842, 0.3473], ["O", 0.511, 0.6156, 0.5657], ["Si", 0.3017, 0.1103, 0.3819], ["O", 0.5691, 0.5984, 0.0845], ["O", 0.6155, 0.9268, 0.4939], ["O", 0.8138, 0.5651, 0.6117], ["Si", 0.6252, 0.9094, 0.3587], ["Si", 0.5852, 0.0382, 0.1627], ["Ba", 0.264, 0.1451, 0.7825], ["N", 0.409, 0.1904, 0.3369], ["N", 0.2163, 0.3572, 0.9136], ["O", 0.988, 0.5029, 0.1447], ["Si", 0.2347, 0.7779, 0.6919], ["O", 0.6013, 0.5376, 0.3067], ["N", 0.1651, 0.6923, 0.6078], ["N", 0.0823, 0.2944, 0.0955], ["O", 0.3356, 0.8052, 0.2648], ["Si", 0.5782, 0.9382, 0.6224]]}, "structure_after_r2scan": {"lattice_angstrom": [[11.942, -0.387, -0.21], [-0.387, 12.218, -0.085], [-0.21, -0.085, 11.938]], "sites_fractional": [["O", 0.0906, 0.6392, 0.9567], ["O", 0.6317, 0.2497, 0.3957], ["Si", 0.0891, 0.2597, 0.5739], ["Si", 0.8347, 0.8212, 0.8315], ["Ba", 0.4346, 0.869, 0.8948], ["O", 0.9911, 0.3242, 0.636], ["O", 0.5253, 0.4113, 0.1653], ["Si", 0.4439, 0.631, 0.0567], ["Si", 0.1738, 0.4381, 0.4082], ["O", 0.1687, 0.3636, 0.5306], ["Ba", 0.8198, 0.0855, 0.3915], ["N", 0.7055, 0.029, 0.0899], ["O", 0.9393, 0.5636, 0.801], ["Ba", 0.7784, 0.4238, 0.4218], ["Si", 0.5479, 0.1724, 0.3172], ["Ba", 0.561, 0.2452, 0.6325], ["Si", 0.8157, 0.5778, 0.7318], ["N", 0.5442, 0.809, 0.2839], ["Si", 0.5073, 0.7176, 0.6605], ["O", 0.4235, 0.6332, 0.9234], ["O", 0.3436, 0.4783, 0.7809], ["O", 0.7868, 0.7033, 0.7626], ["Si", 0.4028, 0.4093, 0.0983], ["Si", 0.8055, 0.0339, 0.7435], ["O", 0.7343, 0.49, 0.7951], ["N", 0.7498, 0.8592, 0.9332], ["O", 0.8717, 0.3585, 0.1773], ["Ba", 0.4216, 0.6189, 0.3811], ["N", 0.5952, 0.0376, 0.3135], ["Si", 0.4113, 0.5983, 0.7913], ["O", 0.791, 0.0709, 0.8754], ["N", 0.0546, 0.3695, 0.3332], ["Si", 0.3514, 0.973, 0.5759], ["O", 0.5354, 0.6101, 0.7427], ["O", 0.1943, 0.7829, 0.8254], ["Si", 0.3083, 0.2944, 0.2841], ["Si", 0.8728, 0.2669, 0.6804], ["N", 0.5609, 0.84, 0.704], ["O", 0.7953, 0.3933, 0.9893], ["O", 0.4371, 0.4017, 0.9666], ["N", 0.4685, 0.9622, 0.1186], ["O", 0.8684, 0.3187, 0.8069], ["O", 0.9756, 0.7168, 0.4389], ["Ba", 0.1266, 0.5145, 0.6986], ["Si", 0.1129, 0.6914, 0.4788], ["N", 0.2963, 0.4162, 0.3471], ["O", 0.9761, 0.1574, 0.2527], ["O", 0.1532, 0.8463, 0.0284], ["N", 0.3602, 0.6996, 0.7082], ["Si", 0.0087, 0.3983, 0.1987], ["Si", 0.6116, 0.5188, 0.1967], ["Si", 0.0625, 0.2273, 0.3357], ["Si", 0.7581, 0.3764, 0.8561], ["N", 0.3119, 0.3066, 0.1364], ["Si", 0.7015, 0.9853, 0.9518], ["O", 0.4121, 0.7508, 0.0912], ["O", 0.8685, 0.5896, 0.0106], ["N", 0.1532, 0.8026, 0.3887], ["O", 0.0271, 0.1928, 0.4653], ["Ba", 0.0541, 0.9649, 0.6116], ["Ba", 0.5368, 0.2024, 0.9694], ["O", 0.9815, 0.8096, 0.2276], ["Ba", 0.904, 0.2001, 0.0344], ["O", 0.8879, 0.1335, 0.6894], ["O", 0.3619, 0.8811, 0.473], ["N", 0.1994, 0.1975, 0.3234], ["O", 0.5627, 0.176, 0.1788], ["N", 0.1559, 0.5703, 0.4374], ["N", 0.2795, 0.9197, 0.6808], ["O", 0.7726, 0.2903, 0.5956], ["O", 0.4773, 0.0274, 0.6123], ["O", 0.6532, 0.2929, 0.8317], ["Si", 0.0101, 0.8257, 0.3591], ["Si", 0.2755, 0.8709, 0.3645], ["Si", 0.1848, 0.2898, 0.0415], ["Si", 0.346, 0.3657, 0.8605], ["N", 0.9606, 0.7723, 0.892], ["O", 0.7416, 0.5165, 0.1661], ["Ba", 0.764, 0.7859, 0.145], ["Si", 0.9549, 0.6341, 0.9195], ["O", 0.3605, 0.5369, 0.1128], ["Ba", 0.7633, 0.7543, 0.5345], ["O", 0.1395, 0.1739, 0.6555], ["Ba", 0.1474, 0.6639, 0.1772], ["O", 0.2956, 0.0783, 0.5127], ["O", 0.9801, 0.9401, 0.4135], ["O", 0.144, 0.1575, 0.0251], ["Ba", 0.1052, 0.0023, 0.16], ["Si", 0.8475, 0.4774, 0.0969], ["O", 0.6853, 0.042, 0.6699], ["Si", 0.1039, 0.7764, 0.9235], ["O", 0.2634, 0.995, 0.3184], ["N", 0.863, 0.9137, 0.7274], ["Si", 0.4473, 0.8469, 0.1908], ["O", 0.5813, 0.0148, 0.894], ["O", 0.3989, 0.2671, 0.7925], ["O", 0.7511, 0.8845, 0.3473], ["O", 0.5415, 0.6802, 0.5391], ["Si", 0.295, 0.1147, 0.3807], ["O", 0.5689, 0.6126, 0.1069], ["O", 0.6158, 0.9165, 0.4986], ["O", 0.8214, 0.5584, 0.6007], ["Si", 0.6186, 0.9063, 0.3594], ["Si", 0.5869, 0.038, 0.1638], ["Ba", 0.2314, 0.1243, 0.8303], ["N", 0.4067, 0.1964, 0.3392], ["N", 0.2229, 0.3312, 0.912], ["O", 0.9708, 0.5258, 0.1744], ["Si", 0.2431, 0.7821, 0.6951], ["O", 0.612, 0.5438, 0.327], ["N", 0.1369, 0.7263, 0.614], ["N", 0.0799, 0.3532, 0.0956], ["O", 0.3251, 0.8112, 0.2573], ["Si", 0.5859, 0.9484, 0.6273]]}, "run_times": ["r²SCAN and HSE06 on the channel in our DFT code, 2 runs (3 to 12 atoms): 10 to 58 s each on 16 vCPUs (AMD EPYC).", "melt, quench and vibrations of the glass with PET-MAD, 6 runs (114 atoms): 2,363 to 2,524 s each on 4 vCPUs (AMD EPYC).", "r²SCAN relaxation of the glass in our DFT code, 6 runs (114 atoms): 222 to 1,171 s each on 16 vCPUs (AMD EPYC, Intel Xeon).", "levels of the glass in our DFT code, once with HSE06 and twice with dielectric-dependent PBE0, 6 runs (114 atoms): 201 to 452 s each on 16 vCPUs (AMD EPYC).", "melt and quench of the film with PET-MAD, 16 runs (143 atoms): 2,017 to 3,082 s each on 4 vCPUs (AMD EPYC).", "relaxation of the sheet on the film with PET-MAD and D3, 16 runs (179 atoms): 481 to 896 s each on 4 vCPUs (AMD EPYC).", "r²SCAN+rVV10 relaxation of the stack in our DFT code, 16 runs (179 atoms): 82 to 290 s each on 16 vCPUs (AMD EPYC, Intel Xeon)."]}